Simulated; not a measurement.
{"formula": "Hf3CrAl3Ge2", "space_group": "P-62m", "property": "relaxed structure and formation energy", "method": {"name": "r²SCAN", "program": "dft", "known_error": "On magnetic metals in our tests, it missed measured formation enthalpies by 0.08 eV per atom and volumes by 2% on average. Its competing phases and elements may have used any of our builds. Put on one zero, their energies agreed within 0.13 meV per atom in nine of ten, but about one magnetic run in fifty ended in another state."}, "notes": ["A learned potential took the relaxation's first steps, and DFT finished it. No distortion of lower symmetry was looked for, except any that an order of spins or orbitals brings, so the crystal may be unstable against one.", "The values with spin–orbit coupling rest on a further run, with no atom moved and the spins started along c. All the others leave it out.", "The hull is built from a list of measured and predicted phases of these elements, in the same method. Most of those were relaxed by a learned potential and then loosely by DFT, which in a few left the potential's cell as it was.", "In our tests the cohesive energies of 22 transition metals missed by 0.4 eV per atom on average, and a compound carries its elements' errors in proportion.", "The states at the Fermi level are averaged over about 0.1 eV.", "Our list of phases has no other structure of this formula, so none was compared.", "r²SCAN puts the magnetic metals Cr, Fe and Co too low in energy beside many of their compounds, so one that has been made can seem unstable, most of all where that element is among its competing phases. In our tests, the formation energies of CoSb, Co₂P, Zr₂Co, HfCo₂, FeGe, FeSi and Cr₃Si lay about 0.1 to 0.2 eV per atom above measured ones, but those of Pt's alloys with Cr or Fe (CrPt₃, FePt, FePt₃ and Fe₃Pt) lay about as far below.", "r²SCAN can give a metal moments that are too large, or that the real one lacks, and can choose the wrong order."], "values": {"formation_energy_eV_per_atom": -0.437, "energy_above_hull_meV_per_atom": 103, "cohesive_energy_eV_per_atom": 5.0, "band_gap_eV": 0.0, "states_at_fermi_level_per_eV_per_atom": 0.68, "unenhanced_sommerfeld_coefficient_mJ_per_K2_per_mol_of_atoms": 1.59, "density_g_per_cm3": 8.87, "volume_Å3_per_atom": 16.93, "magnetic_order": "antiferromagnetic", "kind_of_order_is_decided_in_this_method": true, "net_moment_μB_per_formula_unit": 0.0, "formation_energy_with_spin_orbit_eV_per_atom": -0.439, "band_gap_with_spin_orbit_eV": 0.0, "states_at_fermi_level_with_spin_orbit_per_eV_per_atom": 0.62, "dimensions_of_bonding": 3, "is_polar": false, "nearest_neighbours_Å": {"Cr–Al": 2.55, "Al–Ge": 2.59, "Hf–Cr": 2.77}, "neighbours": {"Hf": "1 Cr at 2.77 Å, 4 Ge at 2.82 Å, 6 Al (2 at 3.04 and 4 at 3.14 Å) and 4 Hf at 3.43 Å", "Cr": "6 Al at 2.55 Å and 3 Hf at 2.77 Å", "Al": "2 Cr at 2.55 Å, 2 Ge at 2.59 Å, 2 Al at 2.69 Å and 6 Hf (2 at 3.04 and 4 at 3.14 Å)", "Ge": "3 Al at 2.59 Å and 6 Hf at 2.82 Å"}, "shortest_distances_of_other_pairs_Å": {"Ge–Ge": 3.81}, "lowest_mixture_of_other_formulas": [{"formula": "Hf5Ge4", "space_group": "Pnma", "share_of_atoms": 0.5, "formation_energy_eV_per_atom": -0.763, "structure_is_from": "the Materials Project"}, {"formula": "HfAl3", "space_group": "I4/mmm", "share_of_atoms": 0.222, "formation_energy_eV_per_atom": -0.439, "structure_is_from": "the Materials Project"}, {"formula": "CrAl", "space_group": "Pm-3m", "share_of_atoms": 0.167, "formation_energy_eV_per_atom": -0.232, "structure_is_by_analogy": true}, {"formula": "CrAl3", "space_group": "I4/mmm", "share_of_atoms": 0.111, "formation_energy_eV_per_atom": -0.201, "structure_is_from": "the Materials Project"}], "energy_above_that_mixture_meV_per_atom": 103}, "structure": {"cell": {"a": 6.605, "c": 4.033}, "sites": [["Hf", "3f", 0.42, 0, 0], ["Cr", "1a", 0, 0, 0], ["Al", "3g", 0.7648, 0, 0.5], ["Ge", "2d", "1/3", "2/3", 0.5]], "relaxed_in": "r²SCAN", "before_relaxation": {"source": "a calculated one from the Alexandria database", "space_group": "P-62m", "cell": {"a": 6.623, "c": 4.057}, "sites": [["Hf", "3f", 0.4098, 0, 0], ["Cr", "1a", 0, 0, 0], ["Al", "3g", 0.77, 0, 0.5], ["Ge", "2d", "1/3", "2/3", 0.5]]}}, "notes_on_the_results": {"notes": ["The formation energy is relative to hcp Hf, antiferromagnetic bcc Cr, fcc Al and diamond Ge."]}, "run_times": {"relaxation_and_ground_state": ["The learned potential PET-OMat, first guess at the structure, which DFT may not use (9 atoms): 10 s on 4 vCPUs (AMD EPYC).", "r²SCAN single point, 14 runs: from 7 s (9 atoms, 243 k-points, light settings) to 42 s (9 atoms, 768 k-points, spin-polarised) on 4 vCPUs, summing to 5.2 min.", "r²SCAN single point, 6 runs (spin-polarised): from 15 s (18 atoms, 162 k-points, light settings) to 41 s (36 atoms, 108 k-points, light settings) on 16 vCPUs (AMD EPYC), summing to 2.3 min.", "r²SCAN relaxation, 2 runs (spin-polarised): 21 s (9 atoms, 324 k-points, 7 steps) and 30 s (18 atoms, 180 k-points, 5 steps) on 16 vCPUs (AMD EPYC).", "r²SCAN relaxation (9 atoms, 324 k-points, 5 steps): 22 s on 4 vCPUs (AMD EPYC).", "r²SCAN single point with band energies (18 atoms, 384 k-points, bands at 78 k-points, spin-polarised): 50 s on 16 vCPUs (AMD EPYC).", "r²SCAN single point with density of states (18 atoms, 100 k-points, 800-point k-mesh for the density of states, spin-polarised): 31 s on 16 vCPUs (AMD EPYC).", "r²SCAN+SOC single point with density of states (18 atoms, 100 k-points, 800-point k-mesh for the density of states): 83 s on 16 vCPUs (AMD EPYC).", "Together these used 1.9 vCPU-hours."]}}